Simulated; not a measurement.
{"formula": "MnO(SO4)", "space_group": "Pnma", "property": "effective masses", "method": {"name": "r²SCAN+U without spin–orbit coupling or phonons, as the bare bands' conductivity masses, averaged over each edge's carriers at 300 K", "program": "The DFT code and BoltzTraP2 26.3.1", "known_error": "We have no test on magnets, whose masses depend strongly on the functional and the U."}, "notes": ["A carrier's mass is the harmonic mean over directions.", "The distance to the next band is the least at one k-point, among the states within 0.1 eV of the edge.", "The masses are averaged over magnetic domains.", "The moments are held in their order, which a real crystal may have lost at 300 K. Another order, even of nearly the same energy, can halve or double a heavy mass.", "Values are capped at 50 mₑ. A heavier mass is only rough, and the interpolation's noise can make it far too light.", "These masses can depend strongly on the U, and with the same U two codes differed by a quarter in one of our tests. Real carriers in such a crystal may hop as small polarons, which are left out.", "The remaining notes are on the crystal's structure and ground state.", "In our tests on oxides, the gap in r²SCAN with a U missed measured ones by 0.5 eV on average, and was about as often too wide as too narrow.", "r²SCAN+U can choose the wrong magnetic order, or give one to a crystal that really has none."], "caution": "Some of these results are doubtful; see the notes after them.", "values": {"electron_mass_mₑ": 1.4, "electron_masses_by_direction_mₑ": {"along b": 0.56, "along c": 3.3, "along a": 8.2}, "electron_density_of_states_mass_mₑ": 2.2, "effective_density_of_conduction_states_at_300_K_per_cm3": 8.3e+19, "distance_to_the_next_conduction_band_of_its_spin_eV": 0.01, "hole_mass_mₑ": 2.4, "hole_masses_by_direction_mₑ": {"along a": 0.82, "along b": 20, "along c": "over 50"}, "hole_density_of_states_mass_mₑ": 10, "effective_density_of_valence_states_at_300_K_per_cm3": 8.3e+20, "distance_to_the_next_valence_band_of_its_spin_eV": 0.0}, "structure": {"cell": {"a": 6.864, "b": 6.19, "c": 7.143}, "sites": [["Mn", "4c", 0.126, 0.25, 0.245], ["S", "4c", 0.3723, 0.25, 0.6268], ["O", "4c", 0.0554, 0.25, 0.9858], ["O", "4c", 0.196, 0.25, 0.5097], ["O", "4c", 0.3758, 0.25, 0.1827], ["O", "8d", 0.1252, 0.5639, 0.2546]], "relaxed_in": "r²SCAN+U (U = 1.7 eV on Mn)", "starting_structure": "a guess, made by putting other elements into another crystal's structure, and relaxing or resizing it with learned potentials"}, "ground_state": {"method": "r²SCAN+U", "program": "dft", "energy_above_hull_meV_per_atom": 118, "magnetic_order": "antiferromagnetic"}, "notes_on_the_results": {"notes": ["Holes: 0.82 mₑ along a, 20.3 along b and 510 along c, with a harmonic mean of 2.36. Their density-of-states mass, with all bands and valleys, is 10.3 mₑ. Two bands of one spin meet at the edge, to within 5 meV.", "The gap of these bands, 0.78 eV, is well under HSE06's, 1.96, but HSE06 can overstate the gaps of such compounds, so either may be the nearer.", "The magnetic cell is twice as large as the crystal's primitive cell. That folds the bands, so the next band can be the same one, brought from another wavevector.", "The remaining notes are on the crystal's structure and ground state.", "Another structure of this formula, one from the Materials Project in space group P-1, lies 23 meV per atom below the crystal.", "Another structure of this formula, one from the Materials Project in space group C2/c, lies 13 meV per atom below the crystal.", "In rougher runs, whose k-points may differ, another magnetic order lies only 2.7 meV per Mn above the one that is given, and has a gap in r²SCAN+U that is about 0.3 eV narrower."]}, "run_times": {"this_property": ["r²SCAN+U single point with band energies, 8 runs (56 atoms, 64 k-points, spin-polarised): from 44 s (bands at 32 k-points) to 4.2 min (bands at 226 k-points) on 16 vCPUs (AMD EPYC), summing to 20 min.", "BoltzTraP2, band interpolation and Boltzmann transport (56 atoms, 24 bands, 478 irreducible k-points): 8 s on 4 vCPUs (Intel Xeon).", "Together these used 5.4 vCPU-hours."]}}